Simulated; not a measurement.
{"formula": "CeNiC2", "space_group": "Amm2", "property": "magnetic ordering temperature, exchange couplings and magnons", "method": {"name": "r²SCAN linear response, with a classical Monte Carlo", "program": "The DFT code and UppASD 6.0.2"}, "notes": ["The spins are turned slightly, with all the electrons free to relax, and the energy is mapped on E = −Σ J e·e over pairs of unit vectors, so a positive J favours parallel spins.", "The response is on a k-mesh of 1,152 points, with 92 empty bands and a smearing of 0.1 eV.", "The Curie–Weiss temperature is much rougher than an ordering temperature, and can have the wrong sign where couplings compete.", "The remaining notes are on the crystal's structure and ground state.", "r²SCAN leaves the 4f electron of trivalent Ce at the Fermi level, which can make an insulator a metal. A partly filled 4f shell has several states in r²SCAN, and a calculation can end in one that is up to 0.1 eV per atom above the lowest.", "r²SCAN can give a metal moments that are too large, or that the real one lacks, and can choose the wrong order."], "caution": "Some of these results are doubtful; see the notes after them.", "values": {"neel_temperature_K": null}, "structure": {"cell": {"a": 3.87, "b": 4.506, "c": 6.047}, "sites": [["Ce", "2a", 0, 0, 0], ["Ni", "2b", 0.5, 0, 0.3943], ["C", "4e", 0.5, 0.1524, 0.7036]], "relaxed_in": "r²SCAN", "starting_structure": "a calculated one from the Materials Project"}, "measured": ["The measured Néel temperature of its Ce atoms is about 20 K, by muon spin relaxation, on a powder (Bhattacharyya et al., arXiv:1403.2859, 2014).", "The measured Weiss temperature is −26 K, from the magnetic susceptibility, on a polycrystal (Kolincio et al., arXiv:1706.00717, 2017).", "A measured Weiss temperature is the intercept of a fit, and depends on the range that is fitted and on the crystal field as well as on the exchange."], "ground_state": {"method": "r²SCAN", "program": "dft", "energy_above_hull_meV_per_atom": 0, "magnetic_order": "antiferromagnetic", "kind_of_order_is_decided_in_this_method": false}, "notes_on_the_results": {"notes": ["Because of the f moments of Ce, none of the figures below is given as a value.", "In this calculation it is a metal. Its spins are Ce 0.84 μB, with what they induce around them. Spin–orbit coupling is left out, and the functional describes the f moments of Ce badly, so what follows may be far from the truth.", "The chief couplings in meV, each with the first atom's number of such neighbours and how their spins lie: Ce–Ce −1.18 (4 at 3.77 Å, opposed), −7.10 (2 at 3.87 Å, opposed), +2.59 (2 at 4.51 Å, parallel), −0.19 (8 at 5.40 Å, parallel), −0.42 (4 at 5.94 Å, opposed), +2.17 (2 at 6.05 Å, parallel). They are chosen by strength, number and nearness, and the strongest left out is Ce–Ce +1.19 (2 at 7.74 Å, parallel).", "All of one atom's couplings add up to: Ce +30.5 meV. In such a sum each counts as positive where it favours this order. The model fades them out between 7 and 14 Å, and each sum is of the faded ones, though the chief couplings are given whole. In the model, parallel spins lie 20 meV per spin above this order, with the structure held.", "In the model this order is stable against every small turn, so no spiral, canting or other order lies lower.", "In a classical Monte Carlo (UppASD) it orders at 90 K, against 118 K in mean field. Moments this small change their size as they turn, which the model leaves out, so the temperatures may be wrong by a factor of two or more. The Curie–Weiss temperature is −34 K.", "Magnons, by UppASD's linear spin-wave theory without anisotropy: their band is 100 meV wide, and long waves travel at 27 km/s in the fastest direction and 22 in the slowest. The higher magnons would be broadened by the electrons' spin flips.", "The remaining notes are on the crystal's structure and ground state.", "Learned potentials relaxed some other structures of this formula and put them higher, and DFT didn't calculate them, so one may still be lower.", "The magnetic order is undecided, since the states that were compared may fill their orbitals differently."]}, "run_times": {"this_property": ["r²SCAN single point (8 atoms, 144 k-points, spin-polarised, light settings): 18 s on 4 vCPUs (AMD EPYC).", "r²SCAN single point with exchange couplings (8 atoms, 1,152 k-points, spin-polarised): 29 min on 16 vCPUs (AMD EPYC).", "UppASD, classical Heisenberg Monte Carlo temperature scan with the model's ground state and spin waves (2 spins and 228 couplings per cell, supercells of some thousands of spins): 32 s on 16 vCPUs (AMD EPYC).", "Together these used 8.0 vCPU-hours."]}}